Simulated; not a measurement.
{"property": "capture of carriers at a defect's level", "host": "silicon", "formula": "Si", "space_group": "Fd-3m", "defect": "Bi on a site of Si", "symbol": "Bi_Si", "level": "(+1/0)", "series": ["Capture at the levels of Bi_Si in silicon", "Capture at the (+1/0) level of Bi_Si in silicon, alone and with a neighbouring defect", "Capture at the (+1/0) level of defects on a site of Si in silicon", "Capture at the (+1/0) level of Bi on a group-IV site, in several hosts"], "method": "Every value is calculated by DFT, and not measured, in our plane-wave PAW DFT code. Each is under its method's name: the screened hybrid HSE06; DD-r²SCAN, which is r²SCAN with a share of 1/ε∞ = 0.089 of unscreened exact exchange; the middle-range hybrid HISS; or plain r²SCAN, whose gap is too narrow. The cell has 216 sites, on r²SCAN's lattice, with a shifted 2×2×2 k-mesh and smooth cutoffs centred on 300 eV (HSE06 and HISS) and 330 eV (DD-r²SCAN and r²SCAN). Each charge's start came from a search of many sites, shapes and spins in r²SCAN and HSE06, on an earlier build. HSE06 relaxed those starts. To find two states that a downhill path joins, one charge's structure is then given the other charge and relaxed. Each method relaxed both states at those spins, and followed each along the line through the minima, with closed shells kept unpolarised. Lower electronic states were searched for at both minima's structures, and not at the other points. The points take a looser SCF tolerance than the default, which moved a test's energy by under 0.2 meV. Where the carrier leaves its orbital on the defect, the difference of the two curves is extended as a straight line. Levels have Kumagai and Oba's correction (Phys. Rev. B 89, 195205), and count from that method's own band edges. Cross-sections follow Alkauskas, Yan and Van de Walle (Phys. Rev. B 90, 075202), on each method's anharmonic curves. All take HSE06's electron–phonon coupling with the bands within 26 meV of the edge, uncorrected for the cell's charge, and a point charge's Sommerfeld factor at HSE06's harmonic mean mass. That analysis is by our own code. There is no spin–orbit coupling, dispersion term, vibrational entropy or narrowing of the gap by vibrations.", "lab_check": {"result": "This kind missed most of the marks that were set before it was compared with measurements. Only its levels passed. The figures are HSE06's, mostly for Si, Ge and GaN, and no gate oxide or silicon nitride was checked.", "levels": "Passed in HSE06 and DD-r²SCAN, and missed in the other two. 55 of 57 were found, and missed by 0.13 eV on average (10% of the gap), and by up to 0.67. DD-r²SCAN's missed by 0.13, HISS's by 0.18 and r²SCAN's by 0.28. Differences within a host missed by 0.14 eV, which is 90% of their mean size, though those over 0.2 eV had the right sign in 93% of pairs. The only three in oxides (Ga₂O₃ and ZnO) were all about 0.4 eV too shallow (34 to 71% of their depth). HSE06's gaps of GaN and AlN are 8% too narrow, and the other hybrids' 5 to 16% too wide. Oxides' gaps may be further off.", "relaxation_energies": "Missed. 20 were too large by 0.17 eV on average (53% of the measured mean), as an offset and not a factor, and the other hybrids' were larger still. In GaN about 0.07 eV of that comes from how the measured ones are defined. Changes within a host were good to 28%, and those over 0.1 eV had the right sign in 96% of pairs. Ten phonon energies were 37% too low, largely as they leave out the ions beyond the cell.", "light": "Missed. All 16 energies were too low, by 0.45 eV on average (17%; DD-r²SCAN's missed by 12% and HISS's by 11%) and by up to 1.3 in ZnO, though changes over 0.2 eV within a host all had the right sign. Ten widths in GaN were within 11% on average, but their order was unreliable.", "cross_sections": "Missed badly. 30 of 44 got a value. The 16 that release under three times their relaxation energy were off by a median factor of 10, and by up to 10⁵. The other 14 were off by a median factor of about 6,000, and by up to 10¹⁰ or more, nearly all too low, as were all 7 at attractive centres.", "barriers": "Missed. The cross-sections' own had a value for only 11, which missed by 0.02 eV on average, or as much as their size. Of the 16 classical barriers on the curves, 8 were under 0.1 eV, and the rest were 0.12 to 2.3 eV. So a high barrier or a small cross-section here doesn't show that the real capture is slow."}, "known_error": "A random sample, of 69 levels of 25 defects, was repeated in HSE06 in a cell about twice as large, at one k-point. In gaps over 2 eV the levels moved by 0.3% of the gap on average, the relaxation energies by 1.5% of their mean and the barriers by 5% of theirs. In narrower gaps those were 1.3%, 7% and 27%, the last mostly in a few cases. Cross-sections typically moved under twofold, but at worst by over 10⁵ (in Ge). By the later, fuller set of those repeats, about one in nine distances between the minima, and one in seven Huang–Rhys factors, moved by 10% or more. Searching 26 crossings in all coordinates changed their barriers by about 20% of their mean, and lowered 5 by over 0.1 eV. In a small cell, VASP's HSE06 repeated 172 sums of the two relaxation energies to 0.3% of their mean in the wider gaps, and to 0.5% in the narrower. In one more it ended in another electronic state, and was 55% higher. A barrier that rests on an extended curve is rough. Searching 61 defects again, with three times the random moves, found a lower state at 7 of their 183 stable charges (4%).", "definitions": "Q is the mass-weighted distance along the straight line from the higher charge's minimum (x = 0) to the lower's (x = 1). A charge's relaxation energy is its energy at the other's structure above its own minimum. Its phonon energy is from the cell's curvature along Q about that minimum, and its Huang–Rhys factor counts the phonons in its relaxation. A barrier on the curves is the least classical energy at which the two states meet, with the carrier at its band's edge. Tunnelling or a crossing off the line can make a real activation energy far lower, and a repulsive centre's field adds to it. Marcus's is (released − λ)²/4λ, for the mean relaxation energy λ, where the two are within twofold. A capture is inverted if it releases more than the final charge's relaxation energy. Light's energies are vertical ones, between the level and that band's edge. They're given where they lie in the gap and both charges keep the carrier on the defect, and don't show that it glows. A width is at half height, for a Gaussian. It takes one vibration along the line for all those in the cell, and so is narrower than they would give wherever soft and stiff ones both take part. A cross-section is for direct capture by many phonons alone, into one final structure, and is the coefficient over √(3kT/m), with the density-of-states mass. It leaves out capture through excited or hydrogen-like states, other vibrations, Auger capture and light, so a real one can be far larger. The carrier is taken to be in its band, though many oxides trap holes by themselves. A host's atom between the sites, with an empty site beside it, has sometimes just swung aside by about 1 Å, with its bonds whole. A small v is a vacancy.", "notes_with_values_in_HSE06_unless_they_name_another_method": ["Some of these results are doubtful; see the notes after them."], "band_gap_eV": {"HSE06": 1.14, "DD-r²SCAN": 1.15, "HISS": 1.42, "r²SCAN": 0.77}, "level_above_valence_band_eV": {"HSE06": 1.11, "DD-r²SCAN": 1.06, "HISS": 1.4}, "distance_between_the_minima_u½Å": {"HSE06": 0.26, "DD-r²SCAN": 0.28, "HISS": 0.24}, "longest_move_of_an_atom_Å": {"HSE06": 0.02, "DD-r²SCAN": 0.02, "HISS": 0.02}, "states": [{"charge": 1, "net_spin_μB": 0, "structure_in_HSE06": "One Bi lies on a 4-fold site of Si, with 4 Si at 2.62 Å.", "relaxation_energy_eV": {"HSE06": 0.01, "DD-r²SCAN": 0.02, "HISS": 0.01}, "phonon_energy_meV": {"HSE06": 40, "DD-r²SCAN": 40, "HISS": 42}, "Huang_Rhys_factor": {"HSE06": 0.32, "DD-r²SCAN": 0.38, "HISS": 0.29}}, {"charge": 0, "net_spin_μB": 1, "structure_in_HSE06": "One Bi lies on a 4-fold site of Si, with 4 Si at 2.63 Å.", "relaxation_energy_eV": {"HSE06": 0.01, "DD-r²SCAN": 0.01, "HISS": 0.01}, "phonon_energy_meV": {"HSE06": 37, "DD-r²SCAN": 38, "HISS": 39}, "Huang_Rhys_factor": {"HSE06": 0.31, "DD-r²SCAN": 0.36, "HISS": 0.27}}], "electron_capture": {"reaction": "Bi_Si(+1) + e⁻ → Bi_Si(0)", "centre": "attractive", "energy_released_eV": {"HSE06": 0.03, "DD-r²SCAN": 0.09, "HISS": 0.02}, "barrier_rests_on_an_extended_curve_in": "DD-r²SCAN", "barrier_on_the_curves_eV": {"HSE06": 0.01, "DD-r²SCAN": 0.16, "HISS": 0.0}, "Marcus's_barrier_eV": {"HSE06": 0.01, "DD-r²SCAN": 0.09, "HISS": 0.0}, "emitted_light_eV": {"DD-r²SCAN": 0.07}, "its_width_at_0_K_eV": {"DD-r²SCAN": 0.05}, "absorbed_light_that_frees_the_carrier_eV": {"DD-r²SCAN": 0.1}, "direct_multiphonon_cross_section_at_300_K_cm²": {"HSE06": 1.4e-14, "DD-r²SCAN": 1.6e-14, "HISS": 1.2e-14}, "its_range_among_the_hybrids_in_decades": 0.1, "in_HSE06": {"coupling_eV_per_u½Å": 0.046, "coupling_taken_at": "Bi_Si(+1)", "Sommerfeld_factor_at_300_K": 7.4, "coefficient_at_300_K_cm³_per_s": 3e-07, "cross_section_cm²": {"150 K": 2.7e-14, "450 K": 1e-14}, "its_activation_energy_near_300_K_eV": -0.02}}, "hole_capture": {"reaction": "Bi_Si(0) + h⁺ → Bi_Si(+1)", "centre": "neutral", "energy_released_eV": {"HSE06": 1.11, "DD-r²SCAN": 1.06, "HISS": 1.4}, "barrier_on_the_curves_eV": {"HSE06": "over 2.5", "DD-r²SCAN": "over 2.5", "HISS": "over 2.5"}, "Marcus's_barrier_eV": {"HSE06": "over 2.5", "DD-r²SCAN": "over 2.5", "HISS": "over 2.5"}, "emitted_light_eV": {"HSE06": 1.1, "DD-r²SCAN": 1.05, "HISS": 1.39}, "its_width_at_0_K_eV": {"HSE06": 0.05, "DD-r²SCAN": 0.06, "HISS": 0.05}, "absorbed_light_that_frees_the_carrier_eV": {"HSE06": 1.12, "DD-r²SCAN": 1.08, "HISS": 1.41}, "doubts_on_the_cross_section": "In HSE06 the capture releases over three times its relaxation energy, where one vibration gives far too little, and other routes usually take over.", "direct_multiphonon_cross_section_at_300_K_cm²": {"HSE06": "under 1e-24", "DD-r²SCAN": "under 1e-24", "HISS": "under 1e-24"}, "in_HSE06": {"coupling_eV_per_u½Å": 0.0013, "coupling_taken_at": "Bi_Si(+1)", "Sommerfeld_factor_at_300_K": 1.0}}, "agreement_between_methods": {"the_level_lies": {"in the gap's upper half": "HSE06, DD-r²SCAN and HISS"}, "the_lower_barrier_on_the_curves_is": {"the electron's": "HSE06, DD-r²SCAN and HISS"}, "the_electron's_capture_is": {"inverted": "HSE06, DD-r²SCAN and HISS"}, "the_hole's_capture_is": {"inverted": "HSE06, DD-r²SCAN and HISS"}, "range_of_λ_among_the_hybrids_as_percent_of_its_mean": 24}, "atoms_in_HSE06": {"orbital_that_takes_the_carrier": "By Löwdin's projections at x = 0.5 and one k-point, which can make like atoms differ, it has 5% on Bi1 (mostly s), and 25% on the half of the atoms that is furthest from the defect.", "bonds_and_near_distances_that_change_most_Å_from_+1_to_0": ["Si2–Bi1 2.616 → 2.633", "Si1–Bi1 2.616 → 2.633", "Si4–Bi1 2.616 → 2.633", "Si3–Bi1 2.616 → 2.632", "Si6–Si4 2.341 → 2.334", "Si5–Si4 2.341 → 2.334"], "columns": "atom | place at x = 0, in Å from the defect's middle | move to x = 1, in Å | moments at x = 0 and 1, in μB", "nearest_atoms": ["Bi1 | 0.00 0.00 0.00 | 0.00 0.00 0.00 | 0.00 0.02", "Si1 | -1.51 -1.51 1.51 | -0.01 -0.01 0.01 | 0.00 0.04", "Si2 | 1.51 1.51 1.51 | 0.01 0.01 0.01 | 0.00 0.04", "Si3 | -1.51 1.51 -1.51 | -0.01 0.01 -0.01 | 0.00 0.04", "Si4 | 1.51 -1.51 -1.51 | 0.01 -0.01 -0.01 | 0.00 0.04", "Si5 | 2.77 -2.77 0.01 | 0.00 0.00 0.00 | 0.00 0.01", "Si6 | 2.77 0.01 -2.77 | 0.00 0.00 0.00 | 0.00 0.01"]}, "curves_in_HSE06": {"columns": "x | Q in u½Å | the cell's energy in eV above its own minimum, of Bi_Si(+1) | of Bi_Si(0). Brackets mark a point that the curve leaves out, as one charge's electrons are changing their state there or before it, and a dash one that wasn't obtained.", "points": ["-13.36 | -3.51 | 2.615 | –", "-9.97 | -2.62 | 1.413 | –", "-6.67 | -1.75 | 0.612 | (0.719)", "-3.30 | -0.87 | 0.145 | 0.219", "0.00 | 0.00 | 0.000 | 0.011", "0.50 | 0.13 | 0.003 | 0.003", "1.00 | 0.26 | 0.013 | 0.000", "4.48 | 1.18 | 0.249 | 0.135", "8.38 | 2.20 | 0.840 | 0.589", "12.49 | 3.28 | 1.797 | 1.387", "16.95 | 4.45 | 3.175 | 2.582"]}, "host_crystal": {"primitive_cell_Å": ["0.0000 2.7221 -2.7221", "-2.7221 -2.7221 0.0000", "0.0000 2.7221 2.7221"], "supercell_matrix": [[-3, -6, -3], [-3, 0, 3], [-3, 0, -3]], "nearest_image_Å": 16.3, "means_over_directions_in_HSE06": {"optical_permittivity": 11.22, "static_permittivity": 11.2}, "masses_of_one_band_and_valley_in_HSE06": {"electron": {"density_of_states": 0.32, "harmonic_mean": 0.26}, "hole": {"density_of_states": 0.57, "harmonic_mean": 0.22}}}, "notes_on_the_results": {"notes_with_values_in_HSE06_unless_they_name_another_method": ["In HSE06, DD-r²SCAN and HISS the carrier's orbital reaches across much of the cell, so its values may depend on the cell's size.", "In r²SCAN a carrier spread over the cell on relaxing, so there are no values."]}, "run_times": ["HSE06 relaxation and search for lower electronic states in our DFT code, 2 runs (216 atoms): 27 to 29 s each on one H200.", "HSE06 relaxation and search for lower electronic states in our DFT code (216 atoms): 32 s on one H100.", "HSE06 in our DFT code: both charges' relaxations, the points of both curves, and the searches for lower electronic states (216 atoms): 215 s on one H200.", "HSE06 relaxation of the perfect supercell, and band edges in the primitive cell, in our DFT code (216 atoms): 23 s on one H200.", "HSE06 electron–phonon couplings with the band edges in our DFT code (216 atoms): 231 s on one H200.", "DD-r²SCAN in our DFT code: both charges' relaxations, the points of both curves, and the searches for lower electronic states (216 atoms): 317 s on one H200.", "DD-r²SCAN relaxation of the perfect supercell, and band edges in the primitive cell, in our DFT code (216 atoms): 18 s on one H200.", "HISS in our DFT code: both charges' relaxations, the points of both curves, and the searches for lower electronic states (216 atoms): 214 s on one H200.", "HISS relaxation of the perfect supercell, and band edges in the primitive cell, in our DFT code (216 atoms): 29 s on one H100.", "r²SCAN in our DFT code: both charges' relaxations, the points of both curves, and the searches for lower electronic states (216 atoms): 1,865 s on 32 vCPUs (Intel Xeon).", "r²SCAN relaxation of the perfect supercell, and band edges in the primitive cell, in our DFT code (216 atoms): 31 s on 32 vCPUs (AMD EPYC)."]}